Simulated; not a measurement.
{"formula": "RbCaICl2", "space_group": "P4/mmm", "property": "band gap", "method": {"name": "HSE06, without phonons or spin–orbit coupling, but for the values that name the coupling", "program": "dft"}, "notes": ["The change that spin–orbit coupling makes to the gap is from HSE06 made self-consistent with it."], "structure": {"cell": {"a": 5.34, "c": 6.163}, "sites": [["Rb", "1a", 0, 0, 0], ["Ca", "1d", 0.5, 0.5, 0.5], ["I", "1c", 0.5, 0.5, 0], ["Cl", "2e", 0, 0.5, 0.5]], "relaxed_in": "r²SCAN+rVV10", "starting_structure": "a calculated one from the Alexandria database"}, "values": {"band_gap_eV": 5.59, "gap_type": "indirect", "valence_top_at": "A", "conduction_bottom_at": "Γ", "least_direct_gap_eV": 5.69, "least_direct_gap_at": "Γ", "band_gap_with_spin_orbit_eV": 5.35, "least_direct_gap_with_spin_orbit_eV": 5.43}, "ground_state": {"method": "r²SCAN+rVV10", "program": "dft", "energy_above_hull_meV_per_atom": 61, "band_gap_eV": 5.07, "band_gap_with_spin_orbit_eV": 4.85, "magnetic_order": "none"}, "notes_on_the_results": {"on_the_method": {"known_error": "In our tests on ten ionic halides to which it gave 4 to 6 eV, HSE06 was 1.1 to 2.6 eV narrower than the measured band gap."}}, "run_times": {"this_property": ["HSE06 single point (5 atoms, 32 k-points): 11 s on 16 vCPUs (Intel Xeon).", "HSE06 single point with band energies (5 atoms, 3×3×3 k-mesh, bands at 1 k-point): 10 s on 16 vCPUs (Intel Xeon).", "HSE06+SOC single point with band energies (5 atoms, 3×3×3 k-mesh, bands at 1 k-point): 28 s on 16 vCPUs (Intel Xeon).", "Together these used 13 vCPU-minutes."]}}